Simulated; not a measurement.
{"formula": "Tl3U2NpS6", "space_group": "C2/m", "property": "effective masses", "method": {"name": "r²SCAN+rVV10 without spin–orbit coupling or phonons, as the bare bands' conductivity masses, averaged over each edge's carriers at 300 K", "program": "The DFT code and BoltzTraP2 26.3.1", "known_error": "We have no test on magnets or on f bands, whose masses depend strongly on the functional."}, "notes": ["A carrier's mass is the harmonic mean over directions.", "The distance to the next band is the least at one k-point, among the states within 0.1 eV of the edge.", "The moments are held in their order, which a real crystal may have lost at 300 K. Another order, even of nearly the same energy, can halve or double a heavy mass.", "Values are capped at 50 mₑ. A heavier mass is only rough, and the interpolation's noise can make it far too light.", "In reality an actinide's 5f bands are much changed by spin–orbit coupling and by correlation, which are left out, so the figures for any edge that is made of them are only a rough guide.", "The remaining notes are on the crystal's structure and ground state.", "A partly filled 5f shell has several states in r²SCAN, and a calculation can end in one that is up to 0.1 eV per atom above the lowest, with another gap and another ranking of the magnetic orders.", "The ground state's moments on uranium and neptunium are the spins alone, without the orbital moments that spin–orbit coupling brings. The real moments on uranium and neptunium, and their order, may be quite different, or they may vanish.", "r²SCAN puts the filled 5f levels of uranium and neptunium too high and the empty ones too low, so the real gap may be much wider than r²SCAN's.", "With spin–orbit coupling a gap in r²SCAN+rVV10 is usually too narrow, so it needn't be nearer the real one than the gap without.", "r²SCAN+rVV10 can choose the wrong magnetic order, or give one to a crystal that really has none."], "caution": "Some of these results are doubtful; see the notes after them.", "values": {"electron_mass_mₑ": 0.4, "electron_masses_by_direction_mₑ": {"along b": 0.22, "along a": 0.34, "normal to the ab plane": "over 50"}, "electron_density_of_states_mass_mₑ": 2.1, "effective_density_of_conduction_states_at_300_K_per_cm3": 7.8e+19, "distance_to_the_next_conduction_band_of_its_spin_eV": 0.08, "hole_mass_mₑ": 0.38, "hole_masses_by_direction_mₑ": {"along b": 0.13, "along a": 2.5, "normal to the ab plane": "over 50"}, "hole_density_of_states_mass_mₑ": 1.7, "effective_density_of_valence_states_at_300_K_per_cm3": 5.7e+19, "distance_to_the_next_valence_band_of_its_spin_eV": 0.05}, "structure": {"cell": {"a": 7.066, "b": 12.224, "c": 7.856, "beta": 107.48}, "sites": [["Tl", "2a", 0, 0, 0], ["Tl", "4g", 0, 0.3342, 0], ["U", "4h", 0, 0.1673, 0.5], ["Np", "2d", 0, 0.5, 0.5], ["S", "4i", 0.2333, 0, 0.7029], ["S", "8j", 0.236, 0.3324, 0.7056]], "relaxed_in": "r²SCAN+rVV10", "starting_structure": "a calculated one from the Alexandria database"}, "ground_state": {"method": "r²SCAN+rVV10", "program": "dft", "energy_above_hull_meV_per_atom": 50, "magnetic_order": "antiferromagnetic"}, "notes_on_the_results": {"notes": ["Spin–orbit coupling, which is left out, takes much of r²SCAN+rVV10's gap, so the real masses may be far from these, and even several times lighter.", "Electrons: 0.22 mₑ along b, 0.34 along a and 350 normal to the ab plane, with a harmonic mean of 0.40. Their density-of-states mass, with all bands and valleys, is 2.13 mₑ. At the edge's own wavevector, the next band of its spin lies 0.22 eV higher. Among the states within 0.1 eV of the edge, that vertical distance falls to about 0.08 eV.", "Holes: 0.13 mₑ along b, 2.50 along a and 4900 normal to the ab plane, with a harmonic mean of 0.38. Their density-of-states mass, with all bands and valleys, is 1.73 mₑ. At the edge's own wavevector, the next band of its spin lies 0.27 eV lower. Among the states within 0.1 eV of the edge, that vertical distance falls to about 0.05 eV.", "The gap of these bands, 0.21 eV, is well under HSE06's, 0.81, so a light band's mass is probably too light.", "The magnetic cell is twice as large as the crystal's primitive cell. That folds the bands, so the next band can be the same one, brought from another wavevector."]}, "run_times": {"this_property": ["r²SCAN+rVV10 single point with band energies, 7 runs (24 atoms, 96 k-points, spin-polarised): from 6.4 min (bands at 320 k-points) to 32 min (bands at 256 k-points) on 16 vCPUs, summing to 1.8 h.", "BoltzTraP2, band interpolation and Boltzmann transport (24 atoms, 18 bands, 717 irreducible k-points): 35 s on 4 vCPUs (AMD EPYC).", "Together these used 28 vCPU-hours."]}}